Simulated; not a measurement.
{"formula": "TlCoNbS3", "space_group": "P2_1/m", "property": "refractive index and optical absorption", "method": {"name": "r²SCAN by independent particles, moved to HSE06's gap, without excitons, local fields, phonons or spin–orbit coupling", "program": "dft", "known_error": "In our test on PbTe, whose gap spin–orbit coupling nearly closes, this method falsely made it a solar cell of 28% efficiency."}, "notes": ["Spin–orbit coupling, which is left out, may change the gap and this spectrum.", "HSE06 can open a false gap in a magnetic chalcogenide, pnictide or intermetallic compound of V, Cr, Fe, Co or Ni that is really a metal, or make a real gap far too wide: in one of our tests three times the measured one.", "The onsets share the error of HSE06's gap. In our tests on 44 magnetic insulators of 3d metals, HSE06 missed the measured gap, mostly an edge of absorption, by 0.7 eV on average, and was usually too wide.", "The remaining notes are on the crystal's structure and ground state.", "r²SCAN's large moments can open a gap in a chalcogenide or pnictide of Fe, Co or Ni that is really a metal, as FeSe is, though a real gap may also be over twice as wide.", "r²SCAN can choose the wrong magnetic order, or give one to a crystal that really has none.", "r²SCAN puts the magnetic metals Cr, Fe and Co too low in energy beside many of their compounds, so this crystal's energy above the hull may be too high."], "caution": "Some of these results are doubtful; see the notes after them.", "values": {"refractive_index_at_long_wavelengths": 3.63, "electronic_permittivity": 13.2, "refractive_index_at_589_nm": 3.67, "refractive_index_at_589_nm_by_polarisation": {"at 10° from a": 3.26, "along b": 3.74, "nearly perpendicular to the ab plane": 4.03}, "birefringence_at_long_wavelengths": 0.672, "birefringence_at_589_nm": 0.777, "abbe_number": null, "onset_of_direct_absorption_at_1_per_μm_eV": 1.02, "onset_above_band_gap_eV": 0.14, "onset_of_direct_absorption_at_10_per_μm_eV": 1.06, "direct_absorption_at_589_nm_per_μm": 19, "efficiency_of_an_ideal_solar_cell_0.5_μm_thick_by_direct_absorption_percent": 25.7}, "structure": {"cell": {"a": 8.001, "b": 3.51, "c": 9.89, "beta": 116.21}, "sites": [["Tl", "2e", 0.2977, 0.25, 0.2915], ["Co", "2e", 0.0812, 0.25, 0.6067], ["Nb", "2e", 0.707, 0.25, 0.1758], ["S", "2e", 0.083, 0.25, 0.8339], ["S", "2e", 0.5504, 0.25, 0.8821], ["S", "2e", 0.7685, 0.25, 0.4374]], "relaxed_in": "r²SCAN", "starting_structure": "a calculated one from the Alexandria database"}, "ground_state": {"method": "r²SCAN", "program": "dft", "energy_above_hull_meV_per_atom": 34, "magnetic_order": "antiferromagnetic", "kind_of_order_is_decided_in_this_method": false}, "notes_on_the_results": {"notes": ["Spin–orbit coupling takes much of r²SCAN's gap, so this spectrum, which lacks it, may be far from the real one.", "Every transition is moved up by 0.80 eV, which makes the least direct gap 1.02 eV, as in HSE06. The band gap in HSE06 is 0.88 eV, and without phonons nothing is absorbed between the two.", "The transition across r²SCAN's least direct gap is weak: its Kane energy 2|p|²/m is 0.16 eV, as a mean over polarisations. The first transition at that point whose mean Kane energy is 1 eV or more lies 1.73 eV higher. But absorption is strong just above that gap, so the transition across the least direct gap doesn't describe the edge.", "The polarisations' onsets lie close together: their spread, from where one reaches 1 per μm to where all do, is 0.01 eV.", "Up to 8 eV, the mean ε₂, smoothed by 0.1 eV, has peaks of 8.3 at 1.4 eV, 9.6 at 2.5 eV, 11 at 3.6 eV and 9.3 at 6.5 eV.", "Light of 589 nm lies above the direct gap, so the index there is the real part of a complex one, which we haven't tested and which can change fast with the wavelength. The mean index doesn't rise from 656 nm to 486, where it is 3.41 and 3.33, so it has no Abbe number.", "Sunlight (AM1.5G) offers 52.1 mA/cm² above the band gap of 0.88 eV, of which a film 500 nm thick on a mirror, with no reflection at its front, absorbs 47.0 by direct transitions. With only the radiative loss of a perfect absorber with that gap, a film's efficiency would be 25.7%. That is as uncertain as the absorption near the edge.", "The shift exceeds the gap that it corrects, so the strength of the absorption near the edge is uncertain. Where that absorption is strong, the index is uncertain too, even at long wavelengths. In a magnet one shift for all transitions is crude, and those within an ion's own shell, which colour many such crystals, are missing. With Tl, spin–orbit coupling could lower the edge by anything from almost nothing to about 1.2 eV, and no value from this spectrum is corrected for that. If p, d or f levels of Tl form a band edge, spin–orbit coupling mixes them, which can brighten a weak or forbidden transition, though not one that parity forbids.", "The remaining notes are on the crystal's structure and ground state.", "The crystal's relaxation moved far from the starting structure.", "The magnetic order is undecided, since the lowest states are too close to rank with confidence."]}, "run_times": {"this_property": ["HSE06 single point with band energies, 2 runs (24 atoms, 18 k-points, bands at 8 k-points, spin-polarised): 1.9 to 2.2 min each on 16 vCPUs (Intel Xeon).", "PBEsol+U single point, 2 runs (24 atoms, 6 k-points, spin-polarised): 12 to 31 s each on 4 vCPUs (Intel Xeon).", "PBEsol+U search for the lowest filling of the orbitals (24 atoms, 6 k-points, spin-polarised, light settings): 2.1 min on 4 vCPUs (Intel Xeon).", "r²SCAN single point with independent-particle optics (24 atoms, 192 k-points, 257 bands, k·p interpolation between the k-points, spin-polarised): 4.3 min on 16 vCPUs (Intel Xeon).", "r²SCAN single point with independent-particle optics (24 atoms, 192 k-points, 1 k-point for the optics, 70 empty bands, spin-polarised): 5.6 min on 16 vCPUs (Intel Xeon).", "Together these used 3.9 vCPU-hours."]}}